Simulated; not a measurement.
{"material": "amorphous Si₃₉Al₃₇B₂₄ oxynitride with 50% N", "family": "silicate glasses and oxynitrides", "design": {"base": "B", "second": "Al", "second_percent": 37, "third": "Si", "third_percent": 39, "fourth": null, "fourth_percent": 0, "nitrogen": 50}, "nominal_atomic_percent": {"Al": 15.7, "B": 10.19, "N": 28.78, "O": 28.78, "Si": 16.55}, "method": "One cell of this glass, which learned potentials quenched from the melt and DFT then relaxed. One cell's values scatter about the glass's. Springs kept the hot anions from pairing. So fast a quench leaves more disorder than a real glass has, and the composition may really crystallise or unmix. VASP then calculated the cells in r²SCAN+rVV10 at one k-point, without spin. A cell counts as relaxed if no force is over 0.15 eV/Å. A learned potential proposes how the ions follow a strain or a field, and directions in which it slides are pinned. That can leave one cell's modulus a fifth too high. The moduli are Voigt's averages, an upper bound. Neighbours are counted within 1.32 times the cation's usual distance to its three nearest anions, and their means are over the cations. The mean bond length averages each kind of bond's median. The formation energy is from the elements' crystals and molecules, whose runs had their own cutoff and k-meshes, with no correction. The electrons' responses are plain r²SCAN's. The spectrum is of independent electrons on a finer mesh, with the empty bands raised by HSE06's shift. Tauc's line is fitted where α is 30,000 to 200,000 per cm, and no gap is given where it ends well below the cells' lowest transitions. The index is at 633 nm, from ε∞ in a finite field, with that spectrum's dispersion.", "check_against_measurements": {"summary": "Against measurements on dense films and bulk glasses of oxides and oxynitrides, this method's mean error, and its root-mean-square error in a change, were: density 1% low and 5% (45 cases); Young's modulus 18% low and 21% (29 cases); index 1% high and 3% (34 cases); dielectric constant κ 3% low and 37% (76 cases); Tauc gap 13% low and 23% (31 cases, and 1 with no value). Over amorphous materials of all sorts, they were 1% high and 2% for 50 bond lengths, and 1% high and 13% for 53 coordination numbers. No formation energy or thermal conductivity was compared.", "properties": {"density": {"bar": "met", "least_change_taken_as_resolved": "12%"}, "Young's modulus": {"bar": "missed, with an error in a change of 21% (23% among films), against a bar of 11% and 64% for predicting no change", "least_change_taken_as_resolved": "26%"}, "refractive index": {"bar": "missed, with an error in a change of 4.1% among films, against a bar of 3.5% and 19% for predicting no change", "least_change_taken_as_resolved": "7%"}, "dielectric constant κ": {"bar": "missed, with an error in a change of 37% (45% among films), against a bar of 15% and 90% for predicting no change", "least_change_taken_as_resolved": "57%"}, "Tauc gap": {"bar": "missed, with an error in a change of 23%, against a bar of 9% and 39% for predicting no change", "least_change_taken_as_resolved": "26%"}, "mean bond length": {"bar": "missed, with an error in a change of 2.7% among films, against a bar of 2% and 22% for predicting no change", "least_change_taken_as_resolved": "4%"}, "mean coordination number": {"bar": "missed, with an error in a change of 13% (15% among films), against a bar of 10% and 69% for predicting no change", "least_change_taken_as_resolved": "17%"}}}, "atoms_in_the_cell": {"Al": 15, "B": 10, "N": 29, "O": 28, "Si": 17}, "density_g_per_cm3": 2.876, "youngs_modulus_gpa": 156.806, "mean_coordination": 3.929, "mean_bond_length_angstrom": 1.71, "formation_energy_ev_per_atom": -1.973, "bulk_modulus_gpa": 109.137, "shear_modulus_gpa": 62.198, "failures": [], "structure_from_the_learned_potential": {"cubic_cell_side_angstrom": 10.215, "positions_angstrom": {"Al": [[9.755, 0.312, 0.678], [2.202, 4.123, 7.107], [1.527, 8.729, 7.855], [6.077, 1.883, 4.068], [8.261, 4.501, 8.615], [6.366, 8.889, 0.202], [0.535, 0.885, 3.152], [6.044, 5.618, 10.194], [4.641, 7.801, 8.305], [9.415, 7.039, 6.971], [8.724, 1.416, 6.086], [6.814, 7.214, 2.505], [1.456, 1.315, 7.789], [4.942, 9.475, 3.075], [9.476, 6.785, 2.34]], "B": [[7.304, 3.454, 6.117], [1.233, 7.174, 5.302], [5.137, 1.567, 0.763], [3.986, 5.962, 6.392], [2.294, 9.992, 2.396], [8.458, 7.851, 0.224], [0.743, 2.888, 4.86], [10.214, 5.056, 5.193], [7.994, 9.266, 5.951], [5.251, 4.392, 4.807]], "N": [[0.084, 5.094, 2.491], [7.841, 0.678, 7.636], [8.723, 10.018, 5.005], [3.995, 2.277, 1.297], [4.057, 5.196, 5.148], [2.816, 4.402, 2.769], [1.307, 3.117, 0.751], [1.576, 8.33, 6.037], [10.214, 6.435, 5.504], [6.556, 9.133, 6.058], [10.031, 4.991, 9.211], [1.393, 0.533, 1.423], [5.189, 6.863, 6.694], [2.681, 1.336, 9.222], [0.348, 10.176, 8.34], [5.365, 3.565, 3.648], [4.125, 8.867, 4.726], [4.572, 6.518, 9.54], [0.772, 2.636, 3.474], [1.27, 4.258, 5.323], [9.762, 7.391, 0.674], [6.311, 4.452, 5.861], [8.398, 9.308, 9.991], [2.935, 5.858, 7.319], [7.216, 7.144, 0.359], [6.514, 0.283, 3.264], [4.908, 0.824, 7.602], [1.717, 9.861, 3.712], [3.252, 8.948, 8.468]], "O": [[1.947, 6.507, 10.044], [6.049, 8.903, 8.619], [4.66, 1.37, 4.944], [0.178, 2.002, 5.768], [9.07, 4.386, 4.739], [6.367, 4.936, 8.509], [8.019, 6.077, 7.331], [8.991, 1.835, 0.235], [2.021, 6.671, 4.261], [7.369, 2.317, 5.298], [8.719, 8.639, 7.067], [3.286, 2.852, 6.732], [8.189, 3.411, 7.168], [0.894, 2.995, 8.023], [2.598, 4.288, 9.084], [6.408, 2.0, 0.937], [8.331, 8.24, 2.913], [6.141, 7.22, 4.138], [2.536, 0.524, 6.285], [7.699, 4.123, 0.067], [5.704, 8.439, 1.814], [9.206, 0.342, 2.447], [5.25, 4.796, 1.312], [3.563, 9.813, 2.072], [7.948, 5.806, 2.748], [8.183, 3.126, 2.472], [0.325, 7.396, 8.304], [5.042, 0.344, 0.017]], "Si": [[3.902, 0.232, 8.928], [1.238, 3.85, 2.302], [1.017, 3.823, 9.462], [3.131, 5.866, 9.1], [8.058, 9.841, 3.425], [7.842, 2.746, 0.894], [3.955, 1.466, 6.338], [2.545, 9.386, 5.116], [2.598, 5.147, 4.277], [8.923, 9.808, 8.367], [6.436, 5.661, 7.053], [8.819, 4.465, 3.105], [6.316, 10.124, 7.443], [5.456, 8.038, 5.326], [4.389, 3.784, 2.231], [2.405, 1.757, 0.622], [0.369, 6.52, 9.723]]}}, "structure_relaxed_by_dft": {"cubic_cell_side_angstrom": 10.212, "positions_angstrom": {"Al": [[9.744, 0.315, 0.675], [2.199, 4.123, 7.111], [1.526, 8.742, 7.858], [6.074, 1.881, 4.061], [8.26, 4.492, 8.611], [6.37, 8.892, 0.202], [0.522, 0.865, 3.156], [6.051, 5.608, 10.189], [4.641, 7.798, 8.312], [9.41, 7.042, 6.988], [8.729, 1.435, 6.09], [6.805, 7.202, 2.512], [1.449, 1.334, 7.755], [4.935, 9.461, 3.06], [9.46, 6.779, 2.339]], "B": [[7.315, 3.458, 6.098], [1.234, 7.164, 5.324], [5.132, 1.572, 0.764], [3.98, 5.962, 6.386], [2.287, 9.981, 2.385], [8.463, 7.852, 0.225], [0.759, 2.876, 4.862], [0.002, 5.046, 5.2], [7.994, 9.291, 5.952], [5.262, 4.399, 4.795]], "N": [[0.073, 5.089, 2.506], [7.841, 0.669, 7.613], [8.716, 10.029, 4.991], [3.99, 2.275, 1.304], [4.063, 5.19, 5.15], [2.81, 4.396, 2.776], [1.307, 3.121, 0.755], [1.577, 8.333, 6.044], [0.007, 6.417, 5.537], [6.553, 9.138, 6.05], [10.027, 5.0, 9.208], [1.379, 0.53, 1.415], [5.188, 6.864, 6.699], [2.681, 1.346, 9.212], [0.355, 10.191, 8.337], [5.369, 3.564, 3.64], [4.123, 8.854, 4.718], [4.575, 6.502, 9.532], [0.773, 2.616, 3.477], [1.277, 4.246, 5.318], [9.772, 7.402, 0.685], [6.322, 4.459, 5.85], [8.4, 9.315, 9.987], [2.924, 5.861, 7.309], [7.219, 7.148, 0.348], [6.502, 0.284, 3.241], [4.898, 0.815, 7.59], [1.719, 9.86, 3.709], [3.249, 8.939, 8.475]], "O": [[1.952, 6.484, 10.053], [6.042, 8.905, 8.621], [4.652, 1.38, 4.934], [0.197, 1.989, 5.783], [9.063, 4.383, 4.741], [6.367, 4.916, 8.506], [8.014, 6.079, 7.342], [8.99, 1.846, 0.228], [2.027, 6.665, 4.279], [7.372, 2.316, 5.28], [8.734, 8.645, 7.062], [3.27, 2.844, 6.738], [8.199, 3.398, 7.158], [0.89, 3.008, 8.024], [2.6, 4.282, 9.075], [6.402, 2.02, 0.921], [8.323, 8.227, 2.917], [6.144, 7.209, 4.143], [2.535, 0.522, 6.276], [7.698, 4.139, 0.073], [5.706, 8.427, 1.809], [9.196, 0.333, 2.435], [5.245, 4.795, 1.309], [3.557, 9.796, 2.059], [7.93, 5.798, 2.737], [8.175, 3.118, 2.475], [0.326, 7.41, 8.317], [5.045, 0.343, 0.018]], "Si": [[3.896, 0.233, 8.925], [1.23, 3.842, 2.31], [1.016, 3.831, 9.467], [3.133, 5.86, 9.093], [8.048, 9.839, 3.416], [7.837, 2.754, 0.891], [3.952, 1.467, 6.332], [2.543, 9.378, 5.113], [2.6, 5.139, 4.287], [8.928, 9.811, 8.364], [6.432, 5.658, 7.056], [8.805, 4.462, 3.111], [6.31, 10.121, 7.441], [5.458, 8.036, 5.329], [4.382, 3.787, 2.231], [2.401, 1.754, 0.619], [0.374, 6.527, 9.732]]}}, "run_times": ["melt and quench on the learned potential PET-MAD-S 1.6 (with VASP's single points, to correct its pressure), 6 runs (99 to 104 atoms): 5,905 to 7,288 s each on 4 vCPUs (AMD EPYC).", "r²SCAN+rVV10 relaxation in VASP, 6 runs (99 to 104 atoms): 185 to 1,720 s each on 16 vCPUs (AMD EPYC, Intel Xeon).", "r²SCAN response to a field in VASP, 4 runs (99 to 104 atoms): 699 to 1,099 s each on 16 vCPUs (AMD EPYC).", "r²SCAN response to a field in VASP (again, by damped steps, as the Born charges had missed their sum rule) (99 atoms): 950 s on 16 vCPUs (Intel Xeon).", "r²SCAN+rVV10 force constants in VASP, 4 runs (99 to 104 atoms): 367 to 497 s each on 16 vCPUs (AMD EPYC, Intel Xeon).", "r²SCAN+rVV10 elastic constants in VASP, 6 runs (99 to 104 atoms): 611 to 1,123 s each on 16 vCPUs (AMD EPYC, Intel Xeon).", "HSE06 levels in VASP, 4 runs (99 to 104 atoms): 87 to 286 s each on 16 vCPUs (AMD EPYC).", "r²SCAN optical spectrum in VASP, 4 runs (99 to 104 atoms): 322 to 475 s each on 16 vCPUs (AMD EPYC)."]}